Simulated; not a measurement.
{"material": "amorphous SiO₂/largely crystalline HfO₂ with an oxide layer of 50% B and 50% Zr", "family": "dipole layers between amorphous silica and largely crystalline hafnia", "design": {"dopant": "B", "codopant": "Zr", "share": 50}, "added_cations_1e14_per_cm2": {"B": 3.63, "Zr": 3.63}, "method": "Learned potentials made this structure. NEP89 quenched the two films, and PET-MAD relaxed them, and then, with every mass set to 25 u, melted the middle of the stack at 5000 K, held it at 3200 K for 4.5 ps, cooled it to 1400 K in 9 ps and then to 100 K, and relaxed it. r²SCAN at 500 eV (PAW, Γ point, dipole correction) then relaxed it for up to 12 steps, towards 0.12 eV/Å. Atoms tagged 0 stayed where the potentials put them, and those tagged 2 moved as one body. The undoped stacks' and crystalline oxides' values were calculated beforehand in the DFT code, with the same PAW files. A threshold shift is the vacuum step of a blank, which is the same stack with a layer of HfO₂, less this stack's.", "check_against_measurements": "This method missed its check: for six elements, differences between mean shifts were 0.32 V off, where 0.25 was allowed and predicting no change gives 0.44. That supports a large change's direction, and not its size. The other quantities are unchecked. No measured shift was compared for B. No measured shift was compared for Zr.", "limits": "There is no silicon channel, gate metal or fixed charge, and the layer was put at the interface by hand. The potentials have no explicit long-range electrostatics. PET-MAD's energies favour large dipoles more than r²SCAN's do, so it probably exaggerates differences between layers. The slab's free faces can set its gap. The melt's height is fixed by an assumed volume for each oxide, which the added thickness mostly repeats.", "note": "This is one small glass. Its step scatters from glass to glass by 0.6 to 1.2 V, depending on the layer, so only the mean of many is a prediction. A state's shares are as the DFT code divides it among the atoms, and another division would give other shares.", "zero_of_the_shifts": "The blank only adds HfO₂ to HfO₂, which should shift nothing, yet its vacuum step lies 0.26 ± 0.05 V from that of the stack with no layer, for an unknown cause. So the zero of these shifts is unsure by about that much, and those from the blank were mostly more negative than the measured ones. This layer's mean shift is negative from the blank and positive from the stack with no layer, so the calculation doesn't show which way it moves a threshold.", "threshold_shift_of_all_cells_V": {"mean": -0.126, "standard_error": 0.064, "cells": 127, "mean_from_the_stack_with_no_layer": 0.138}, "r2SCAN": {"vacuum_step_hafnia_less_silica_eV": -1.269, "slab_gap_eV": 4.451, "highest_filled_state_shares": {"O": 0.95, "Si": 0.0, "Hf": 0.03, "B": 0.01, "Zr": 0.01}, "lowest_empty_state_shares": {"O": 0.49, "Si": 0.0, "Hf": 0.51, "B": 0.0, "Zr": 0.0}, "threshold_shift_V": -0.406, "largest_force_left_eV_per_angstrom": 0.331, "dopants": {"B": {"effective_coordination_number": 3.44, "oxygen_bond_angstrom": 1.426, "share_of_its_oxygens_on_Si": 0.08, "share_of_its_oxygens_on_Hf": 0.75}, "Zr": {"effective_coordination_number": 4.46, "oxygen_bond_angstrom": 2.021, "share_of_its_oxygens_on_Si": 0.38, "share_of_its_oxygens_on_Hf": 0.56}}, "Si_O_Si_bridges": 43, "oxygens_on_one_Si": 10, "O_O_bonds": 0}, "structure_from_the_learned_potentials": {"cell_angstrom": [10.5, 10.5, 29.0], "elements": "O O O Si O O O Si Si Si O O O O Si O O O O O O O O O O Si Si O O O Si Si O Si O O Si O O O Si Si Si O Si O O Si O O O O O O O O Si O Si O O Si Si O Si O Si Si O Si O O O Hf O O Hf O O Hf O O O Hf O O Hf Hf Hf O O Hf Hf O O O Hf Hf O O O O O O O Hf O Hf Hf Hf O O O O O O O Hf O O Hf O O Hf O Hf O O O Hf Hf O Hf O O O O O O O O Hf Hf O O O B O Zr O B O Zr O O O Zr O B Zr O B O O O O", "tags": "1001110110101101100000101001101011100010000010100111001000101100001101112212211111121222211122112122221221111212122211112211211111112121122221211111111111111111111111", "positions_angstrom": [[8.386, 10.262, 11.886], [8.244, 7.063, 5.116], [1.873, 1.411, 6.935], [9.738, 7.204, 14.821], [1.012, 4.898, 11.668], [2.489, 6.241, 10.034], [1.326, 9.439, 7.204], [6.837, 6.296, 10.726], [9.901, 2.699, 9.539], [7.905, 9.722, 8.412], [7.208, 2.31, 12.142], [9.821, 8.393, 6.394], [7.595, 7.658, 11.23], [8.962, 3.939, 16.624], [4.308, 3.884, 6.324], [2.16, 2.693, 12.589], [5.638, 3.371, 10.207], [9.495, 9.501, 8.741], [7.973, 9.884, 5.201], [5.726, 4.216, 5.601], [7.394, 2.097, 5.468], [3.8, 10.243, 7.43], [9.731, 1.739, 12.828], [7.485, 3.846, 7.518], [7.366, 5.885, 9.264], [7.238, 3.66, 5.905], [0.405, 1.994, 6.685], [0.775, 2.636, 10.378], [7.012, 5.023, 11.784], [1.698, 5.361, 7.671], [4.381, 7.071, 12.032], [2.68, 9.256, 8.052], [3.123, 3.795, 10.375], [2.182, 9.045, 11.239], [8.858, 1.736, 10.278], [7.784, 0.582, 7.531], [1.443, 4.853, 6.141], [3.001, 4.612, 5.63], [5.041, 3.574, 12.841], [8.394, 4.509, 5.126], [8.338, 4.94, 8.376], [3.43, 1.327, 7.325], [1.965, 6.646, 8.61], [0.536, 7.417, 8.667], [7.262, 9.268, 11.244], [4.382, 4.26, 7.928], [9.335, 4.209, 9.423], [0.031, 8.687, 7.797], [7.431, 8.528, 7.373], [2.326, 9.49, 9.666], [3.656, 8.52, 11.742], [7.482, 2.395, 15.629], [0.649, 3.451, 6.048], [0.347, 5.81, 5.337], [7.002, 9.733, 9.713], [4.195, 2.248, 6.237], [9.213, 5.822, 5.652], [9.158, 5.789, 7.279], [6.219, 3.546, 11.738], [9.852, 1.128, 5.804], [3.149, 6.096, 12.464], [1.796, 3.523, 11.231], [8.248, 0.815, 5.977], [3.086, 7.684, 7.992], [8.273, 8.459, 5.958], [10.147, 2.132, 8.08], [1.842, 6.27, 11.515], [4.269, 3.365, 9.312], [3.798, 1.894, 8.797], [8.514, 1.386, 11.819], [1.605, 10.266, 12.105], [5.233, 6.596, 10.724], [9.198, 1.1, 21.608], [5.275, 9.937, 22.309], [8.507, 7.022, 15.955], [4.001, 2.794, 23.506], [5.474, 6.258, 21.996], [8.995, 9.965, 16.33], [9.592, 7.878, 21.15], [3.322, 5.412, 19.426], [3.654, 4.108, 18.071], [10.088, 7.402, 18.45], [6.62, 8.441, 14.97], [2.894, 7.82, 23.253], [6.913, 8.215, 18.198], [1.106, 4.47, 21.813], [5.368, 2.724, 21.966], [7.828, 1.058, 23.144], [0.437, 6.467, 21.796], [1.19, 7.753, 11.592], [6.475, 3.996, 17.848], [10.22, 2.86, 18.295], [2.654, 4.473, 23.116], [3.455, 9.775, 23.701], [8.922, 3.942, 21.27], [8.359, 5.668, 18.794], [0.036, 2.668, 22.073], [2.05, 0.738, 18.797], [6.074, 8.206, 22.798], [6.923, 6.045, 23.494], [3.86, 4.378, 21.47], [6.389, 4.443, 21.589], [1.952, 2.053, 15.013], [8.788, 9.579, 23.106], [1.2, 8.415, 22.343], [7.024, 9.55, 16.628], [0.557, 4.602, 18.182], [7.218, 0.691, 19.65], [7.374, 4.111, 19.593], [8.049, 7.679, 22.668], [1.223, 8.604, 17.018], [9.197, 2.727, 23.626], [5.748, 9.636, 20.224], [1.523, 2.803, 23.678], [1.625, 6.229, 23.557], [1.178, 0.812, 22.138], [3.678, 1.633, 18.983], [8.371, 7.684, 19.425], [3.214, 7.067, 18.157], [7.268, 6.958, 20.968], [10.286, 9.908, 21.545], [3.928, 7.848, 21.595], [0.814, 9.799, 19.796], [5.003, 2.667, 17.936], [6.212, 0.114, 23.884], [4.895, 8.299, 19.0], [4.966, 9.003, 17.059], [0.76, 2.155, 19.828], [5.07, 6.303, 19.815], [1.462, 8.093, 18.902], [9.803, 5.779, 17.205], [6.294, 0.414, 15.112], [7.96, 4.371, 22.991], [3.122, 9.425, 18.889], [6.491, 0.996, 21.58], [1.639, 6.442, 20.142], [8.421, 2.404, 19.114], [6.722, 2.81, 23.474], [9.353, 6.104, 23.004], [3.878, 0.998, 21.63], [4.079, 6.086, 23.515], [0.994, 1.125, 13.344], [2.754, 1.194, 23.277], [0.828, 1.624, 17.224], [8.571, 9.764, 19.822], [5.402, 7.15, 13.274], [10.04, 9.784, 15.505], [4.12, 0.782, 13.517], [3.061, 8.903, 16.44], [8.908, 6.693, 13.518], [1.528, 1.122, 16.053], [5.08, 2.379, 15.766], [5.158, 9.477, 13.857], [6.487, 0.698, 17.815], [10.164, 8.75, 14.609], [2.628, 0.4, 16.638], [3.838, 2.519, 14.043], [3.44, 8.759, 14.555], [7.79, 3.733, 15.898], [7.122, 6.51, 14.34], [5.894, 2.602, 19.879], [6.312, 1.735, 15.485], [5.961, 9.588, 12.08], [0.531, 0.279, 15.224], [7.148, 4.719, 15.178], [0.337, 6.252, 15.492]]}, "structure_after_r2SCAN": {"cell_angstrom": [10.5, 10.5, 29.0], "elements": "O O O Si O O O Si Si Si O O O O Si O O O O O O O O O O Si Si O O O Si Si O Si O O Si O O O Si Si Si O Si O O Si O O O O O O O O Si O Si O O Si Si O Si O Si Si O Si O O O Hf O O Hf O O Hf O O O Hf O O Hf Hf Hf O O Hf Hf O O O Hf Hf O O O O O O O Hf O Hf Hf Hf O O O O O O O Hf O O Hf O O Hf O Hf O O O Hf Hf O Hf O O O O O O O O Hf Hf O O O B O Zr O B O Zr O O O Zr O B Zr O B O O O O", "tags": "1001110110101101100000101001101011100010000010100111001000101100001101112212211111121222211122112122221221111212122211112211211111112121122221211111111111111111111111", "positions_angstrom": [[8.438, 10.266, 11.885], [8.244, 7.063, 5.116], [1.873, 1.411, 6.935], [9.653, 7.419, 14.941], [1.054, 4.962, 11.682], [2.508, 6.266, 10.033], [1.326, 9.439, 7.204], [6.889, 6.308, 10.736], [9.909, 2.709, 9.537], [7.905, 9.722, 8.412], [7.217, 2.292, 12.132], [9.821, 8.393, 6.394], [7.67, 7.664, 11.219], [8.934, 4.203, 16.928], [4.308, 3.884, 6.324], [2.16, 2.755, 12.588], [5.642, 3.34, 10.198], [9.495, 9.501, 8.741], [7.973, 9.884, 5.201], [5.726, 4.216, 5.601], [7.394, 2.097, 5.468], [3.8, 10.243, 7.43], [9.758, 1.765, 12.829], [7.485, 3.846, 7.518], [7.372, 5.911, 9.244], [7.238, 3.66, 5.905], [0.405, 1.994, 6.685], [0.784, 2.691, 10.372], [7.081, 4.981, 11.696], [1.698, 5.361, 7.671], [4.44, 7.164, 12.105], [2.68, 9.256, 8.052], [3.134, 3.822, 10.366], [2.222, 9.11, 11.261], [8.884, 1.739, 10.281], [7.784, 0.582, 7.531], [1.443, 4.853, 6.141], [3.001, 4.612, 5.63], [5.095, 3.63, 12.843], [8.394, 4.509, 5.126], [8.338, 4.94, 8.376], [3.43, 1.327, 7.325], [1.965, 6.646, 8.61], [0.536, 7.417, 8.667], [7.314, 9.262, 11.262], [4.382, 4.26, 7.928], [9.338, 4.216, 9.416], [0.031, 8.687, 7.797], [7.431, 8.528, 7.373], [2.347, 9.515, 9.673], [3.698, 8.604, 11.785], [7.4, 2.689, 15.879], [0.649, 3.451, 6.048], [0.347, 5.81, 5.337], [7.022, 9.732, 9.731], [4.195, 2.248, 6.237], [9.213, 5.822, 5.652], [9.158, 5.789, 7.279], [6.254, 3.548, 11.715], [9.852, 1.128, 5.804], [3.198, 6.173, 12.479], [1.804, 3.577, 11.225], [8.248, 0.815, 5.977], [3.086, 7.684, 7.992], [8.273, 8.459, 5.958], [10.147, 2.132, 8.08], [1.893, 6.329, 11.525], [4.274, 3.362, 9.312], [3.798, 1.894, 8.797], [8.541, 1.392, 11.82], [1.65, 10.341, 12.126], [5.295, 6.667, 10.808], [9.231, 1.46, 21.718], [5.308, 10.297, 22.419], [8.487, 7.346, 16.156], [4.034, 3.154, 23.616], [5.507, 6.617, 22.106], [8.995, 10.208, 16.439], [9.615, 8.234, 21.27], [3.375, 5.738, 19.543], [3.836, 4.473, 18.178], [10.1, 7.637, 18.635], [6.525, 8.7, 15.13], [2.927, 8.18, 23.362], [6.915, 8.591, 18.341], [1.139, 4.83, 21.923], [5.401, 3.084, 22.076], [7.861, 1.417, 23.254], [0.469, 6.826, 21.906], [1.239, 7.811, 11.604], [6.706, 4.077, 17.783], [10.224, 3.144, 18.322], [2.687, 4.833, 23.225], [3.488, 10.135, 23.811], [8.937, 4.3, 21.354], [8.243, 6.016, 18.893], [0.068, 3.028, 22.183], [2.016, 1.028, 18.864], [6.106, 8.566, 22.908], [6.956, 6.405, 23.603], [3.893, 4.737, 21.58], [6.421, 4.803, 21.699], [1.942, 2.216, 15.03], [8.821, 9.938, 23.216], [1.232, 8.775, 22.453], [7.003, 9.855, 16.719], [0.568, 4.894, 18.324], [7.236, 1.005, 19.761], [7.458, 4.397, 19.721], [8.082, 8.039, 22.777], [1.232, 8.79, 17.106], [9.23, 3.087, 23.736], [5.755, 9.989, 20.346], [1.556, 3.163, 23.788], [1.657, 6.588, 23.667], [1.211, 1.171, 22.248], [3.66, 1.919, 19.01], [8.377, 8.026, 19.546], [3.241, 7.375, 18.266], [7.293, 7.318, 21.089], [10.318, 10.267, 21.654], [3.96, 8.207, 21.704], [0.791, 10.108, 19.874], [5.007, 2.907, 18.011], [6.244, 0.474, 23.994], [4.892, 8.652, 19.135], [4.945, 9.325, 17.2], [0.78, 2.451, 19.885], [5.098, 6.648, 19.933], [1.466, 8.383, 19.008], [9.776, 6.046, 17.343], [6.288, 0.688, 15.186], [7.993, 4.731, 23.101], [3.102, 9.728, 19.026], [6.524, 1.356, 21.689], [1.71, 6.778, 20.283], [8.477, 2.68, 19.284], [6.754, 3.17, 23.584], [9.386, 6.463, 23.113], [3.91, 1.358, 21.74], [4.112, 6.445, 23.625], [1.021, 1.198, 13.369], [2.786, 1.553, 23.387], [0.806, 1.901, 17.246], [8.58, 10.1, 19.963], [5.411, 7.238, 13.382], [10.011, 9.998, 15.583], [4.129, 0.946, 13.589], [3.072, 9.129, 16.529], [8.74, 6.865, 13.718], [1.503, 1.335, 16.098], [4.999, 2.606, 15.842], [5.175, 9.691, 13.891], [6.462, 0.999, 17.945], [10.092, 8.957, 14.686], [2.581, 0.616, 16.73], [3.814, 2.706, 14.064], [3.502, 8.939, 14.656], [7.508, 4.016, 16.508], [7.006, 6.719, 14.661], [5.896, 3.008, 19.941], [6.282, 2.006, 15.613], [6.033, 9.589, 12.137], [0.537, 0.447, 15.294], [7.028, 5.038, 15.588], [0.256, 6.455, 15.593]]}, "run_times": ["melt and quench of 2 cells with the learned potential PET-MAD, 64 runs (166 atoms): 2,030 to 6,661 s each on 4 vCPUs (AMD EPYC, Intel Xeon).", "r²SCAN relaxation, 127 runs (166 atoms): 93 to 760 s each on 16 vCPUs (AMD EPYC, Intel Xeon).", "HSE06 single point, 4 runs (166 atoms): 392 to 608 s each on 16 vCPUs (AMD EPYC)."]}